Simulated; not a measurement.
{"formula": "Sr2Ca3P4", "space_group": "P2_1/c", "property": "dielectric response", "method": {"name": "r²SCAN perturbation theory, at 0 K", "program": "dft", "known_error": "In our tests against measurements, in r²SCAN, electronic permittivities of main-group and closed-shell compounds were typically 4% too high (65 crystals), and static ones under 20 were 4% off (85, mostly measured at room temperature)."}, "notes": ["In our tests on crystals that have gaps under 1.5 eV and no Pb or Bi, the electronic permittivity was up to 40% off.", "The indices and the reflectance, at normal incidence, hold well below the gap and above the vibrations, and the polarisability is by Clausius and Mossotti's relation. A single permittivity is a mean over directions, and the single index and the reflectance follow from the mean electronic permittivity. The principal indices are listed lowest first, and the birefringence is their spread.", "Tensors have x along a and y in the plane of a and b, and a Born tensor is that of the atom at its site's listed position, with a row for each direction of the field. An element's sites are numbered in the structure's order.", "The listed frequencies are harmonic, at Γ and transverse, with each degenerate set given once. Stability away from Γ wasn't calculated.", "The remaining notes are on the crystal's structure and ground state.", "The gap in r²SCAN is typically 20 to 30% too narrow, by our tests."], "caution": "Some of these results are doubtful; see the notes after them.", "values": {"static_permittivity": 18.2, "electronic_permittivity": 7.77, "ionic_permittivity": 10.5, "refractive_index": 2.79, "principal_refractive_indices": [2.751, 2.798, 2.811], "birefringence": 0.059, "reflectance_below_the_gap": 0.223, "electronic_polarisability_Å3_per_formula_unit": 37.1, "static_permittivity_tensor": [[18.5, 0, -0.3], [0, 19.6, 0], [-0.3, 0, 16.5]], "electronic_permittivity_tensor": [[7.68, 0, -0.16], [0, 7.83, 0], [-0.16, 0, 7.79]], "born_charges_e": [{"site": "Sr", "mean": 2.3, "tensor": [[2.16, 0.12, -0.03], [0.02, 2.36, -0.15], [0.14, -0.04, 2.38]]}, {"site": "Ca1", "mean": 2.42, "tensor": [[2.58, -0.03, 0.13], [-0.25, 2.33, 0.24], [0.09, -0.38, 2.36]]}, {"site": "Ca2", "mean": 2.1, "tensor": [[2.14, -0.09, 0.07], [-0.15, 2.06, -0.15], [-0.03, -0.09, 2.08]]}, {"site": "P1", "mean": -2.34, "tensor": [[-2.27, -0.08, -0.03], [-0.13, -2.37, 0.12], [-0.04, 0.12, -2.38]]}, {"site": "P2", "mean": -3.27, "tensor": [[-3.32, 0.12, -0.08], [-0.06, -3.22, 0.1], [-0.11, -0.24, -3.26]]}], "infrared_active_frequencies_cm-1": [67, 88, 92, 101, 122, 126, 134, 136, 143, 156, 158, 165, 166, 166, 171, 182, 187, 190, 205, 216, 229, 230, 243, 245, 253, 272, 278], "permittivity_that_each_adds": [0.84, 0.33, 0.3, 0.21, 0.14, 0.51, 0.27, 0.4, 0.19, 1.36, 0.4, 0.07, 0.57, 0.3, 0.26, 0.39, 0.12, 0.86, 0.01, 0.47, 0.61, 0.01, 1.04, 0.0, 0.14, 0.51, 0.16], "other_optical_frequencies_cm-1": [67, 79, 106, 110, 121, 132, 136, 152, 157, 157, 171, 183, 198, 206, 210, 213, 216, 222, 256, 262, 276, 292, 381, 384], "highest_polar_longitudinal_frequency_cm-1": 315}, "structure": {"cell": {"a": 8.281, "b": 7.725, "c": 7.675, "beta": 113.98}, "sites": [["Sr", "4e", 0.3084, 0.1805, 0.4505], ["Ca", "2a", 0, 0, 0], ["Ca", "4e", 0.2844, 0.6518, 0.2859], ["P", "4e", 0.0054, 0.106, 0.6074], ["P", "4e", 0.3939, 0.5364, 0.6762]], "relaxed_in": "r²SCAN", "starting_structure": "a guess, made by putting other elements into another crystal's structure, and relaxing or resizing it with learned potentials"}, "ground_state": {"method": "r²SCAN", "program": "dft", "energy_above_hull_meV_per_atom": 0, "magnetic_order": "none"}, "notes_on_the_results": {"notes": ["The k-mesh may be coarse for the vibrations. It wasn't refined further, since a small error in their forces would change the static permittivity by under 4%.", "The least direct gap is only 1.21 eV in r²SCAN, whose gaps are usually too narrow, so the electronic permittivity and the figures that grow with it may be too large. In our tests r²SCAN's ε∞ was 7% above measurement in GaAs, but 29% in Cu₂O, whose band edge has d states.", "Of the 10.5 that the ions add to the mean permittivity, 1.36 comes from the vibration at 156 cm⁻¹ (kinetic energy 48% P, 31% Ca and 21% Sr), 1.04 from that at 243 cm⁻¹ (62% P and 36% Ca) and 0.86 from that at 190 cm⁻¹ (80% Ca and 16% P). The lowest vibration that adds 0.1 or more is at 67 cm⁻¹ (60% Sr, 21% P and 19% Ca), and adds 0.84. The polar vibrations' mean frequency, weighted by what each adds and taken over inverse squares, is 134 cm⁻¹.", "The lowest optical vibration's kinetic energy is 60% Sr, 21% P and 19% Ca, and the highest one's 100% P.", "The structure's symmetry forbids piezoelectricity."]}, "run_times": {"this_property": ["r²SCAN DFPT Γ-point phonons, permittivity and Born charges with their ground state (18 atoms, 48 k-points, further k-points of its own for the field's response): 1.9 min on 16 vCPUs (AMD EPYC)."]}}